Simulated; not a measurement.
{"subject": "Diffusion of one Rh adatom on Rh(111) with Al in a quarter of its top layer", "series": ["Rh adatoms on Rh(111), with a solute in a quarter of its top layer, in which the solute changes"], "substrate": "The cell has Al₄Rh₆₀ and one adatom, in 10.69 × 10.69 Å at 60°, and is 22.1 Å high. It was cut from the fcc crystal (a = 3.780 Å in PBEsol), with close-packed rows along x, and its lowest 32 atoms are held. The added element's arrangement is a chosen model, p(2×2), and wasn't compared with others, such as mixed, clustered or misfitted ones. The clean slab was relaxed in each semilocal method, also from one random shake, which found nothing lower by over 0.02 eV. No other reconstruction was tried, whatever the real face does.", "method": {"PBEsol": "Plane-wave PAW in the DFT code, with a cutoff of 420 eV (the middle of a smooth one), 3 × 3 k-points centred on Γ, Gaussian smearing of 0.15 eV extrapolated to zero, and a dipole correction. Sites and saddles were run without spin, unless a test of each found a lower magnetic state. Each site and saddle is converged to 0.03 eV/Å on DFT's own forces, and each saddle's DFT curvature along its path is negative or nearly zero, unless a doubt says otherwise. Forces had an SCF tolerance of 1e-6 eV an atom, which is looser than the default. Each energy had the default, and the program's search for lower electronic states. In a magnetic slab that search keeps the order of the slab's moments.", "r²SCAN+rVV10": "Converged in the same way at its own lattice constant (+0.2%), with a cutoff of 450 eV. Its points began at PBEsol's, and it had no search of its own for other sites or paths.", "RPBE": "Converged in the same way at its own lattice constant (+1.9%), with a cutoff of 420 eV. Its points began at PBEsol's, and it had no search of its own for other sites or paths.", "search": "The learned potential PET-MAD-S v1.6.0, corrected to this case's 12 PBEsol points, proposed the structures. From 9 unlike places it found 4 sites and traced 6 paths between sites, and 6 exchanges with one surface atom, of which DFT followed the lowest if it came within about 0.6 eV of the hops. Every energy here is DFT's, but which sites a saddle joins, and the stability of each point in other directions, rest on that corrected potential. An exchange that DFT didn't follow can still end far below the adatom's lowest site.", "left_out": "The energies have no zero-point or thermal part, and no spin–orbit coupling. The cell is neutral, and the surface has no defects but those named."}, "known_errors": ["No measurement on a strained, capped, alloyed or partly covered metal was compared. Against 87 measured barriers on flat faces, mostly of metals, r²SCAN+rVV10's median error is 26% (0.08 eV), more often too high than too low, which misses our mark of 20%. Between cases that share an adatom or a substrate and differ by over 0.1 eV, it has the right order in 169 of 186 pairs, with a mean error of 47% of the mean difference. The measurements have errors too, and those of different laboratories sometimes differ severalfold. On the 67 that all three have, the median errors are 25% in r²SCAN+rVV10, 26% in PBEsol and 19% in RPBE.", "Against 26 measured adsorption energies of metal atoms, nearly all on metals, r²SCAN+rVV10's median error is 26% (0.53 eV; always guessing the measured median gives 15%), and it binds too strongly in 21. That misses our mark of 10%.", "A harder search from other starts, begun on another potential, was made for 24 random cases of this sort. It changed none of 31 barriers by over 0.03 eV, and 2 more had a value in only one of the searches. Rearranged structures are only met by chance, and it met one over 0.1 eV below the usual search's lowest in 1 of those cases. In one its lowest site was 1.6 eV (20%) higher.", "In 15 random cases on flat metals, two more layers with a finer k-mesh and more vacuum changed barriers by a mean of 0.01 eV (2% of their mean size) and at most 0.03 eV, and adsorption energies by a mean of 0.04 eV (1% or less of their mean size) and at most 0.14 eV. In 1 case the larger cell gave no barrier. In one more the two cells' lowest sites were unlike structures, 2.8 eV apart.", "In 11 random cases on flat metals, a wider cell changed barriers by a mean of 0.01 eV (3% of their mean size) and at most 0.07 eV, and adsorption energies by a mean of 0.04 eV (1% of their mean size) and at most 0.11 eV. In one more the two cells' lowest sites were unlike structures, 1.1 eV apart."], "meanings": "An adsorption energy is from the clean slab and the free atom, and is negative where the atom binds. A barrier for hopping is the highest saddle on the lowest route that was found from the adatom's lowest site to a copy of it, less that site's energy. A structure counts as rearranged, and not as a site, if an atom of the slab has left its place, or if the adatom lies over 2 Å below where it would touch the slab from above (by covalent radii).", "doubts": ["Some of these results are doubtful; see the notes after them."], "energies_eV": {"barrier for hopping, in the easiest direction": {"PBEsol": 0.329, "r²SCAN+rVV10": 0.317, "RPBE": 0.373}, "adsorption energy": {"PBEsol": -5.185, "r²SCAN+rVV10": -4.426, "RPBE": -3.958}}, "agreement_between_methods": ["The barrier for hopping spans 0.056 eV among these 3 methods, or 16% of their mean size.", "The adsorption energy spans 1.227 eV among these 3 methods, or 27% of their mean size.", "They agree on the sign of each energy that more than one of them gives."], "rates_per_second": {"about": "At 25, 100, 250 and 400 °C, for crossing one copy of that saddle from the site that its barrier counts from, by transition-state theory with no tunnelling or recrossing. Every method takes PBEsol's prefactors, which treat the adatom alone, on a held slab, as a quantum harmonic oscillator. The prefactors haven't been checked against measurements, and an error of 0.1 eV in a barrier changes a rate 49-fold at 25 °C and 5.6-fold at 400 °C.", "hopping, in the easiest direction": {"prefactor": "2.5e12, 2.5e12, 2.5e12, 2.5e12 (from vibrations of 2.7, 3.3 and 5.8 THz at the site, and 3.5 and 5.9 THz across the saddle)", "PBEsol": "7.0e6, 9.1e7, 1.7e9, 8.7e9", "r²SCAN+rVV10": "1.1e7, 1.3e8, 2.2e9, 1.1e10", "RPBE": "1.3e6, 2.3e7, 6.4e8, 4.1e9", "fastest_over_slowest": "8.8, 5.7, 3.5, 2.6"}}, "routes_in_PBEsol": {"barrier for hopping, in the easiest direction": "Routes of this height span the whole plane. On the corrected potential one of them has 4 moves, of 1.7, 1.7, 1.3 and 1.3 Å, and advances by (-2.7, -4.6) Å."}, "sites_and_saddles_in_PBEsol": {"lowest site": {"place": "an hcp hollow (above an atom of the second layer)", "nearest_neighbours_A": "1 Al at 2.35, 2 Rh at 2.44", "height_over_the_clean_slab's_outermost_atom_A": 1.73, "most_displaced_atom_of_the_slab": "Al, by 0.18 Å", "adatom's_Bader_charge_e": -0.48, "adatom's_Hirshfeld_moment_muB": 0.0, "change_in_the_work_function_eV": -0.34, "atoms_around_the_adatom_A": "Rh 0.00 0.00 0.00; Al -1.36 0.78 -1.75; Rh 1.54 0.73 -1.75; Rh 0.14 -1.70 -1.75; Rh 0.14 3.01 -1.75; Rh -2.54 -1.63 -1.75; Rh 2.83 -1.64 -1.77; Rh 0.13 -0.08 -3.91"}, "saddle of the hop": {"energy_over_the_lowest_site_eV": 0.329, "place": "a bridge", "nearest_neighbours_A": "2 Rh at 2.39, 1 Rh at 2.86", "height_over_the_clean_slab's_outermost_atom_A": 1.86, "most_displaced_atom_of_the_slab": "Rh, by 0.11 Å", "adatom's_Bader_charge_e": -0.12, "adatom's_Hirshfeld_moment_muB": 0.0, "change_in_the_work_function_eV": -0.38, "adatom's_rough_share_of_the_motion_along_the_path": 0.88, "atoms_around_the_adatom_A": "Rh 0.00 0.00 0.00; Rh 0.67 1.28 -1.91; Rh -0.77 -1.22 -1.91; Rh 1.90 -1.10 -1.84; Al -2.04 1.18 -1.78; Al 3.30 1.21 -1.86; Al 0.60 -3.46 -1.86; Rh -3.43 -1.12 -1.90; Rh -0.74 3.53 -1.90; Rh -0.76 0.44 -4.06"}}, "clean_surface": {"work_function_eV": {"PBEsol": 5.1, "r²SCAN+rVV10": 5.09, "RPBE": 4.82}, "top_layer's_d_band_centre_from_the_Fermi_level_eV": {"PBEsol": {"Rh": -1.73}}, "largest_Hirshfeld_moment_of_an_atom_muB": {"PBEsol": 0.0, "r²SCAN+rVV10": 0.44, "RPBE": 0.0}}, "free_atom": {"moment_muB": {"PBEsol": 3.0, "r²SCAN+rVV10": 3.0, "RPBE": 3.0}}, "notes_on_the_results": {"doubts": ["For the clean slab, the program warned in r²SCAN+rVV10 that it couldn't confirm the electronic state as the lowest.", "The clean slab is magnetic in r²SCAN+rVV10 (up to 0.44 μB on an atom), but not in PBEsol and RPBE. That magnetism may be an error of the functional, which its values then carry."]}, "run_times": ["r²SCAN+rVV10 relaxation of a bulk metal in the DFT code (1 atoms): 9 s on 8 vCPUs (AMD EPYC).", "r²SCAN+rVV10 relaxation of a clean slab (64 atoms): 1,363 s on 16 vCPUs (AMD EPYC).", "PBEsol relaxation of a bulk metal in the DFT code (1 atoms): 8 s on 8 vCPUs (AMD EPYC).", "PBEsol relaxation of a clean slab, 2 runs (64 atoms): 45 to 316 s each on 16 vCPUs (AMD EPYC).", "search for sites and paths on the learned potential PET-MAD-S v1.6.0 (65 atoms): 381 s on 8 vCPUs (AMD EPYC).", "PBEsol single points that steer the search in the DFT code, 4 runs (65 atoms): 71 to 141 s each on 16 vCPUs (AMD EPYC).", "search for sites and paths on the learned potential PET-MAD-S v1.6.0, corrected to the DFT points so far, 2 runs (65 atoms): 176 to 444 s each on 8 vCPUs (AMD EPYC, Intel Xeon).", "PBEsol points that settle a minimum, and its search for lower states, in the DFT code (65 atoms): 282 s on 16 vCPUs (AMD EPYC).", "PBEsol points that settle a saddle, and its search for lower states, in the DFT code (65 atoms): 314 s on 16 vCPUs (AMD EPYC).", "PBEsol single point of a clean slab, with the search for lower states, in the DFT code (64 atoms): 188 s on 16 vCPUs (AMD EPYC).", "PBEsol states of a free atom in the DFT code (1 atoms): 15 s on 8 vCPUs (AMD EPYC).", "PBEsol single points for the adatom's vibrations in the DFT code, 2 runs (65 atoms): 203 to 221 s each on 16 vCPUs (AMD EPYC).", "r²SCAN+rVV10 single point of a clean slab, with the search for lower states, in the DFT code (64 atoms): 1,115 s on 16 vCPUs (AMD EPYC).", "r²SCAN+rVV10 states of a free atom in the DFT code (1 atoms): 35 s on 8 vCPUs (AMD EPYC).", "r²SCAN+rVV10 points that settle a minimum, and its search for lower states, in the DFT code (65 atoms): 810 s on 16 vCPUs (AMD EPYC).", "r²SCAN+rVV10 points that settle a saddle, and its search for lower states, in the DFT code (65 atoms): 713 s on 16 vCPUs (AMD EPYC).", "RPBE relaxation of a bulk metal in the DFT code (1 atoms): 8 s on 8 vCPUs (AMD EPYC).", "RPBE relaxation of a clean slab, 2 runs (64 atoms): 59 to 353 s each on 16 vCPUs (AMD EPYC).", "RPBE single point of a clean slab, with the search for lower states, in the DFT code (64 atoms): 270 s on 16 vCPUs (AMD EPYC).", "RPBE states of a free atom in the DFT code (1 atoms): 13 s on 8 vCPUs (AMD EPYC).", "RPBE points that settle a minimum, and its search for lower states, in the DFT code (65 atoms): 332 s on 16 vCPUs (AMD EPYC).", "RPBE points that settle a saddle, and its search for lower states, in the DFT code (65 atoms): 414 s on 16 vCPUs (AMD EPYC)."]}